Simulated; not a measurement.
{"formula": "Y5Ru4Cu", "space_group": "P4/mmm", "property": "plasma frequency and Fermi velocity", "method": {"name": "r²SCAN", "program": "The DFT code and BoltzTraP2 26.3.1", "known_error": "In our tests on 28 metals, its plasma frequencies missed the measured ones by 13% in the median and were mostly too high, most of all in the magnets Fe and FeSn, at 1.7 and 2.6 times the measured."}, "notes": ["BoltzTraP2 interpolated the bands from 675 irreducible k-points. The sums over the Fermi surface are at 300 K, without spin–orbit coupling. The plasma frequency is Drude's, unscreened. All electrons are taken to have one mean free path λ, which isn't calculated. Correlations that make electrons heavier are left out."], "values": {"plasma_frequency_eV": 4.92, "rms_fermi_velocity_1e5_m_per_s": 5.97, "resistivity_times_mean_free_path_1e-16_ohm_m2": 12.9, "lowest_plasma_frequency_eV": 4.78, "highest_plasma_frequency_eV": 5.2, "resistivity_times_mean_free_path_along_best_axis_1e-16_ohm_m2": 12.6, "resistivity_times_mean_free_path_along_worst_axis_1e-16_ohm_m2": 13.0}, "structure": {"cell": {"a": 3.408, "c": 17.064}, "sites": [["Y", "1a", 0, 0, 0], ["Y", "2g", 0, 0, 0.1972], ["Y", "2g", 0, 0, 0.3935], ["Ru", "2h", 0.5, 0.5, 0.0993], ["Ru", "2h", 0.5, 0.5, 0.3008], ["Cu", "1d", 0.5, 0.5, 0.5]], "relaxed_in": "r²SCAN", "starting_structure": "a calculated one from the Alexandria database"}, "ground_state": {"method": "r²SCAN", "program": "dft", "energy_above_hull_meV_per_atom": 20, "magnetic_order": "none"}, "notes_on_the_results": {"notes": ["The plasma frequency is 4.78 eV in the ab plane and 5.20 along c, with a root mean square of 4.92. On their own k-mesh, these sums have 0.51 states per eV and atom at the Fermi level.", "The resistivity times λ is 13.0 × 10⁻¹⁶ Ω m² in the ab plane and 12.6 along c, with a harmonic mean of 12.9."]}, "run_times": {"this_property": ["r²SCAN single point with band energies (10 atoms, 256 k-points, bands at 56 k-points): 18 s on 4 vCPUs (AMD EPYC).", "r²SCAN single point with band energies, 6 runs (10 atoms, 256 k-points): from 10 s (bands at 126 k-points) to 21 s (bands at 320 k-points) on 16 vCPUs (AMD EPYC), summing to 1.7 min.", "BoltzTraP2, band interpolation and Boltzmann transport, 4 runs (10 atoms, 9 bands): from 9 s (56 irreducible k-points) to 11 s (675 irreducible k-points) on 4 vCPUs (AMD EPYC), summing to 38 s.", "Together these used 30 vCPU-minutes."]}}